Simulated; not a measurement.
{"material": "amorphous Lu₁O₁.₀₉N₀.₂₇ on 4H-SiC", "family": "amorphous insulators on GaN and silicon carbide", "design": {"channel": "4H-SiC", "host": "Lu", "guest": null, "share": 0.2, "nitrogen": 0.2}, "what": "band alignment of amorphous Lu₁O₁.₀₉N₀.₂₇ on 4H-SiC(0001)", "method": "The line-up is the mean of 10 stacks in r²SCAN, and the insulator's edges are the median of 6 vibrating cells in dielectric-dependent PBE0. All were quenched with the learned potential PET-MAD. The channel's edges are HSE06's, with spin–orbit coupling. The code is our DFT code, but for the channel's lattice and spin–orbit shift and the permittivity, which are VASP's. The interfaces are abrupt, with no interlayer. A stack has a gap if r²SCAN gives it over 0.3 eV at its one k-point. The others are averaged in, and the barriers are unsound if they are the majority. The optical permittivity is from r²SCAN in VASP.", "check_against_measurements": {"summary": "Barriers for holes were compared with 18 photoemission values from three groups, mostly of simple oxides on GaN. A change of insulator within one group's values was 0.63 eV off, against 1.03 eV for predicting no change, but among the metal oxides alone it was hardly better than predicting no change. Barriers for electrons failed the same check (1.6 eV off, no better than no change), and oxynitrides, the interface's own dipole and the other properties are unchecked.", "properties": {"barrier for holes": {"bar": "missed, with an error in a change of 0.63 eV, where 0.5 was allowed and predicting no change gives 1.03", "least_change_taken_as_resolved": "0.65 eV"}}, "failed": {"barrier for electrons": "an error in a change of 1.63 eV, against a bar of 0.50 and 1.60 for predicting no change"}}, "known_limit": "Against 12 measured cases on GaN and SiC, ten of this method's conduction edges were within about 0.8 eV, as often high as low. MgO's was about 3 eV too low, and that of an oxide of Al and Ti 1.5 eV too high. So a change in the barrier for electrons between insulators was no better than predicting none.", "caveats": ["By our own rule, a cell is partly crystallised if its cations' strongest Bragg peak is over half a perfect crystal's. Glassy ones have 0.15 to 0.4 of it, and some lie between.", "The hybrid's gaps of these glasses can miss those of real films by about 2 eV either way. Silica's is 9.9 eV against a measured 8.9 (Afanas'ev and Stesmans, 2000), and MgO's barriers on GaN are 2.3 eV for holes and 0.1 for electrons, against a measured 1.2 and 2.8 (Supardan and colleagues, 2019)."], "percent_of_stacks_with_a_gap": 100.0, "channel_gap_ev": 3.137, "values": {"electron_barrier_ev": -0.336, "hole_barrier_ev": 0.97, "insulator_gap_ev": 3.771, "density_g_cm3": 9.564, "optical_permittivity": 4.248}, "standard_errors_of_sampling": {"electron_barrier_ev": 0.137, "hole_barrier_ev": 0.136, "insulator_gap_ev": 0.117, "density_g_cm3": 0.074, "optical_permittivity": 0.029}, "partly_crystallised_but_counted_with_the_rest": {"stacks": "1 of 10", "cells_of_the_glass": "2 of 6"}, "definitions": "The barrier for holes is the channel's valence edge less the insulator's, and that for electrons is the insulator's conduction edge less the channel's. By our own rule, the glass's valence edge passes over one filled level for every 20 anions, which in oxides usually puts it 0.2 to 0.7 eV under the highest, and with nitrogen can put it further. Its conduction edge passes over up to as many empty levels that are spread over fewer than ten atoms.", "run_times": ["r²SCAN and HSE06 on the channel's crystal in our DFT code (8 atoms): 8 s on 16 vCPUs (Intel Xeon).", "melt, quench and vibrations of the glass with PET-MAD, 6 runs (104 atoms): 1,142 to 2,724 s each on 4 vCPUs (AMD EPYC, Intel Xeon).", "r²SCAN relaxation of the glass in our DFT code, 6 runs (104 atoms): 261 to 567 s each on 16 vCPUs (AMD EPYC, Intel Xeon).", "levels of the glass in our DFT code, once with HSE06 and twice with dielectric-dependent PBE0, 6 runs (104 atoms): 663 to 1,160 s each on 16 vCPUs (AMD EPYC, Intel Xeon).", "melt and quench of the insulator on the channel with PET-MAD, 10 runs (276 atoms): 730 to 1,706 s each on 16 vCPUs (AMD EPYC, Intel Xeon).", "r²SCAN relaxation of the stack in our DFT code, 10 runs (372 atoms): 313 to 603 s each on 16 vCPUs (AMD EPYC, Intel Xeon)."]}